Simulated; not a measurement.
{"formula": "V4Mo3Mn", "space_group": "P4/mmm", "property": "Bader charges", "method": {"name": "r²SCAN, with Bader's analysis of the density", "program": "our DFT code", "known_error": "In our tests on over 100 crystals, our DFT code's and VASP's mean charges of an element differed by 0.01 e in the median, and by about 0.3 e at most, in perchlorates, where our DFT code's match a calculation with all the electrons."}, "notes": ["A Bader charge is not an oxidation state: in a salt it's usually smaller, and in an alloy it also counts how the atoms share the space.", "Our own script averages the atoms' charges, and gives any maximum of the density on a bond between two like atoms of a non-metal or metalloid to those atoms.", "Electrons between the atoms, as in an electride, count as an atom's unless the density has a maximum there.", "The remaining notes are on the crystal's structure and ground state.", "r²SCAN can give a metal moments that are too large, or that the real one lacks, and can choose the wrong order."], "caution": "The crystal's structure or ground state is in some doubt; see the notes after the results.", "values": {"mean_charges_e": {"V": 0.63, "Mo": -0.67, "Mn": -0.49}, "mean_basin_volumes_Å3": {"V": 11.0, "Mo": 17.9, "Mn": 15.0}}, "structure": {"cell": {"a": 3.047, "c": 12.154}, "sites": [["V", "2g", 0, 0, 0.1264], ["V", "2g", 0, 0, 0.3769], ["Mo", "1c", 0.5, 0.5, 0], ["Mo", "2h", 0.5, 0.5, 0.2527], ["Mn", "1d", 0.5, 0.5, 0.5]], "relaxed_in": "r²SCAN", "starting_structure": "a calculated one from the Alexandria database"}, "ground_state": {"method": "r²SCAN", "program": "our DFT code", "energy_above_hull_meV_per_atom": 27, "magnetic_order": "antiferromagnetic", "kind_of_order_is_decided_in_this_method": false}, "notes_on_the_results": {"notes": ["The remaining notes are on the crystal's structure and ground state.", "The magnetic order is undecided, since the lowest states are too close to rank with confidence."]}, "run_times": {"this_property": ["Our DFT code, r²SCAN single point with Bader charges (16 atoms, 392 k-points, spin-polarised): 59 s on 16 vCPUs (AMD EPYC)."]}}